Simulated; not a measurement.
{"formula": "SrO2", "space_group": "Pnma", "property": "orbital make-up of the electronic states", "method": {"name": "r²SCAN, with Löwdin's projections of the states", "program": "our DFT code", "known_error": "In our tests on 61 crystals, our DFT code and VASP agreed within 0.05 eV on a centre and 1 point on a share nine times in ten, but another choice of orbitals often changes a share by 10 to 60% of itself, and typically moves a centre by 0.1 eV, or by 0.3 for an early metal's d and 0.7 for a metal's p."}, "notes": ["Our DFT code projects the states on free atoms' orbitals, made orthogonal by Löwdin's method, and our own script averages over energy, so counts and shares are approximate.", "A shell's centre is the mean energy of the middle 80% of its filled states, over all its element's atoms, and its marks are the means around their 10% and 90% points. Its count includes its share of the bonds, so a formally empty shell has one too.", "What a shell has below the lowest energy that is counted, as in the 2s bands of N, O and F, is left out, so its count can be short.", "Energies are from the valence-band top, and states are counted down to −12 eV. A shell may have gaps between its marks, so its centre is a mean and needn't be a level. Weight in a distant band can pull a mark far out, and the centre too.", "The shares of the highest filled and the lowest empty state are means over any states that are degenerate with them. Those within 0.3 eV can differ, since a flatter band nearby can outweigh that state.", "The rest of the states lies in shells that aren't named, such as most elements' outer s, or in no orbital, as between the atoms. Most metals' empty p shells aren't projected on, so their neighbours' counts and shares take in part of that weight.", "The empty d shell of Sr is projected on for the shares, and not for the counts.", "The d shell of Sr is wide enough to take in part of the neighbours' states, so its weight in the filled states can be too high.", "The remaining notes are on the crystal's structure and ground state.", "The crystal's structure is within 0.1 Å of space group Immm.", "The gap in r²SCAN is typically 20 to 30% too narrow, by our tests."], "caution": "The crystal's structure or ground state is in some doubt; see the notes after the results.", "structure": {"cell": {"a": 8.462, "b": 4.895, "c": 4.402}, "sites": [["Sr", "4c", 0.125, 0.25, 0.2428], ["O", "4c", 0.3706, 0.25, 0.5742], ["O", "4c", 0.3797, 0.25, 0.9137]], "relaxed_in": "r²SCAN", "starting_structure": "a calculated one from the Alexandria database"}, "values": {"filled_shells": {"O 2p": {"electrons_per_atom": 4.7, "centre_eV": -3.03, "lower_mark_eV": -5.4, "upper_mark_eV": -0.4}}, "shares_within_0.3_eV_of_the_valence_band_top_percent": {"O 2p": 96, "Sr 4d": 2, "the rest": 2}, "shares_within_0.3_eV_of_the_conduction_band_bottom_percent": {"O 2p": 47, "Sr 4d": 31, "the rest": 22}, "shares_of_the_highest_filled_state_percent": {"O 2p": 98, "the rest": 1}, "shares_of_the_lowest_empty_state_percent": {"O 2p": 44, "Sr 4d": 32, "the rest": 24}}, "ground_state": {"method": "r²SCAN", "program": "our DFT code", "energy_above_hull_meV_per_atom": 23, "magnetic_order": "none"}, "notes_on_the_results": {"notes": ["The remaining notes are on the crystal's structure and ground state.", "The crystal's relaxation moved far from the starting structure.", "The crystal lies 23 meV per atom above another structure of this formula, one from OQMD in space group C2/c.", "Another structure of this formula, a measured one (COD 1010114) in space group I4/mmm, lies 13 meV per atom below the crystal."]}, "run_times": {"this_property": ["Our DFT code, r²SCAN single point with density of states, 2 runs (12 atoms, 90 k-points, 1,092-point k-mesh for the density of states): 11 to 12 s each on 16 vCPUs (AMD EPYC).", "Of these, the runs added for the analysis of the shells (methods run: r²SCAN) used 3.2 vCPU-minutes.", "Of these, the runs added for the analysis of the band edges (methods run: r²SCAN) used 2.9 vCPU-minutes.", "A calculation may also rest on runs that weren't added for it."]}}